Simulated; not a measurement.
{"stack_from_the_bottom_up": "Si-terminated CoSi2(111) | one sheet of h-BN | Si-terminated CoSi2(111)", "subject": "The electrical resistance and the adhesion of a thin crystalline layer between two conductors, as at the floor of a via in a chip's wiring.", "series": ["Conductors on both sides of one sheet of h-BN (what changes is the conductor, and with it the match of the lattices)", "Liners between two crystals of Si-terminated CoSi2(111) (what changes is the liner, which is one sheet, a film of about 1 nm, or a few such films)"], "method": {"structure": "Plane-wave PAW r²SCAN+rVV10 in our DFT code, at 0 K, with a smooth cutoff centred on 510 eV and no spin–orbit coupling. The slab has 114 atoms and 49 Å², with vacuum beyond it and a dipole correction. Its crystals share one plane lattice, at which each bulk was relaxed along the normal. Each lead's outer planes keep that bulk's spacing, and the upper ones move as one block. The rest was relaxed with 16 k-points in the plane and 0.2 eV of Gaussian smearing, without spin.", "search": "The learned potentials PET-MAD-XS and PET-MAD proposed forms, in 540 relaxations and short anneals. Those varied each crystal's translation and twin, and the number of each lead's atoms at its face (by whole formula units), which come from or go to its bulk. 2 of 2 independent searches ended within 0.01 J/m² of PET-MAD's lowest. r²SCAN+rVV10 relaxed 3 forms, and the lowest that kept both leads' crystals whole is given. The faces, their terminations and orientation, and the repeat were chosen, and not searched. The interfaces were kept sharp, so mixing and reaction weren't tried.", "resistance": "Landauer transmission at zero bias between two semi-infinite perfect crystals, from plane-wave PAW DFT in our DFT code, in r²SCAN, PBEsol and LAK (the meta-GGA of Lebeda, Aschebrock and Kümmel), all on one structure. The junction's potential comes from a slab of 186 atoms, with about 15 Å or more of each crystal, k-points that span 38 Å or more, a Gaussian smearing of 0.1 eV and no search for lower electronic states. Each crystal's potential comes from a bulk run of its own. The plane waves fade out smoothly around 510 eV in r²SCAN, 480 eV in PBEsol and 570 eV in LAK. The conductance per area, G, is averaged over the electrons' energies at 300 K, with the atoms at rest, and is summed over 100 inequivalent k-points in r²SCAN, on a fixed mesh of 14×14. With G₁ and G₂ the perfect crystals' ballistic conductances, the specific resistance is 1/G − (1/G₁ + 1/G₂)/2, a formula that takes the arriving electrons' directions to be randomised. 1 fΩ m² is 10⁻¹⁵ Ω m².", "adhesion": "The work of adhesion parts two materials. A bare lead is left with a perfect, pure face, for which any atoms come from or go to its bulk, and a film stays on its other side. The stack has the same layers from both ends, so only its upper side was parted. Each half keeps the stack's plane lattice, and was shaken and relaxed by r²SCAN+rVV10, with no search for reconstructions. The energies are single points with 36 k-points and 0.15 eV of smearing, extrapolated to none, each with a search for lower electronic states, which tries other magnetic orders in r²SCAN+rVV10 only. rev-vdW-DF2 and vdW-DF-cx use r²SCAN+rVV10's structures, scaled evenly to their own mean volume of the two leads."}, "checks_and_errors": {"resistance": "This method missed its lab check. On sharp joins of 27 pairs of elemental metals, the main method differed from the resistances measured in cold, mostly sputtered multilayers by a factor of 1.8 on average, with 16 too high, and several off by over threefold. A magnet counted by a quarter of the sum of its two spins' resistances. Without the 4 pairs that mix most in those samples the mean factor was 1.6. Where two pairs' measurements differ by over 75%, it ordered them rightly 83% of the time. Through a layer of h-BN it was many orders of magnitude under the one measurement, whose transferred sheet may not have been in clean contact. We found no usable measurement for a conducting liner, a residue or a compound's join. As a second code, SIESTA with TBtrans repeated 88 of our smaller junctions in PBEsol, on the same structures and by the same formula. Of those, 53 had a liner or residue, and 81 were drawn at random. It gave no result on 2 more. It hadn't finished 2 more. Our DFT code's whole resistance differed from SIESTA's by a median 1.9%, and by at most 17%.", "adhesion": "Works of adhesion missed our lab check, on 12 similar pairs, nearly all with Cu. Clean cells at 0 K differed from the measurements, most of which were made hot, by 99% of their size on average (10 too high).", "our_tests_of_these_stacks": "In 12 stacks, longer leads with refined k-points moved the resistance by under 4%, but by 9% through graphene. In eight, denser k-points moved the work by under 1%. Relaxing 4 Å more of each lead moved the work by up to 3%, and the resistance by up to 4% in six joins and by 5, 9 and 21% through three crystalline films. In 11 such stacks drawn at random, a search of twice the effort from another seed found a form over 0.01 J/m² lower once, by 0.08 J/m². The match matters more: Mo(001) | TiN(001) | Mo(001) had about three times the resistance and twice the adhesion with Mo[100] along TiN[110], atom for atom, as with their cube axes aligned, at 8:9 cells. ", "limits": "The film has no vacancies or grain boundaries, and its atoms are at rest, so it lacks a real film's own resistivity, and its resistance needn't rise with its thickness. A real liner is often amorphous, off its formula or oxidised. A small repeat has no widely spaced misfit dislocations, and fixes the crystals' orientation and strain."}, "layers_in_r²SCAN+rVV10": {"lower CoSi2": {"crystal": "fluorite", "surface_cells": 4, "principal_strains_in_the_plane_percent": [0.0, 0.0], "strain_along_the_normal_percent": 0.0}, "h-BN": {"crystal": "h-BN", "surface_cells": 9, "principal_strains_in_the_plane_percent": [0.0, 0.0], "height_from_its_lowest_atom_to_its_highest_A": 0.09, "mean_and_largest_distance_of_an_atom_from_its_crystal's_site_A": [0.02, 0.04], "least_angle_between_its_closest_rows_(zigzag_in_the_sheet)_and_those_of_the_crystal_below_deg": 0}, "upper CoSi2": {"crystal": "fluorite", "surface_cells": 4, "principal_strains_in_the_plane_percent": [0.0, 0.0], "strain_along_the_normal_percent": 0.0, "least_angle_between_its_closest_rows_(zigzag_in_the_sheet)_and_those_of_the_crystal_below_deg": 0, "orientation": "the lower lead's, turned by 180° about the normal"}, "atoms_added_to_the_lower_and_the_upper_lead's_perfect_face": [0, 0]}, "resistance": {"by_method": {"r²SCAN": {"specific_resistance_fOhm_m2": 36.8, "conductance_per_fOhm_m2": 0.02629, "perfect_crystal's_ballistic_conductance_per_fOhm_m2": 0.827, "percent_of_channels_reflected": 96.8, "change_in_the_resistance_on_every_other_k_point_percent": -4.0}, "PBEsol": {"specific_resistance_fOhm_m2": 28.8, "conductance_per_fOhm_m2": 0.03329, "perfect_crystal's_ballistic_conductance_per_fOhm_m2": 0.837, "percent_of_channels_reflected": 96.0, "program's_estimate_of_the_k_sum's_error_in_the_conductance_percent": 1.0}, "LAK": {"specific_resistance_fOhm_m2": 38.9, "conductance_per_fOhm_m2": 0.02495, "perfect_crystal's_ballistic_conductance_per_fOhm_m2": 0.821, "percent_of_channels_reflected": 97.0, "program's_estimate_of_the_k_sum's_error_in_the_conductance_percent": 1.0}}, "range_across_methods_as_percent_of_their_mean": 28.7, "what_it_adds_to_a_via_of_10_by_10_nm_in_r²SCAN_ohm": 368}, "adhesion": {"h-BN | upper CoSi2": {"work_of_adhesion_J_m2": {"r²SCAN+rVV10": 0.38, "rev-vdW-DF2": 0.34, "vdW-DF-cx": 0.38}, "work_functions_of_the_parted_faces_in_r²SCAN+rVV10_eV": {"lower half": 4.74, "upper half": 5.22}}}, "with_copper_for_comparison": {"Cu(111) | one sheet of h-BN | Cu(111)": {"specific_resistance_fOhm_m2": {"r²SCAN": 11.7, "PBEsol": 9.24, "LAK": 14.3}, "work_of_adhesion_J_m2": {"r²SCAN+rVV10": 0.59, "rev-vdW-DF2": 0.46, "vdW-DF-cx": 0.57}}}, "bonds_and_charges_in_r²SCAN+rVV10": {"lower CoSi2 | h-BN": {"spacing_of_the_two_first_layers_A": 3.35, "their_ranges_of_heights_A": [0.01, 0.09], "pairs_of_the_two_materials": {"Si-B": {"shortest_A": 3.41}, "Si-N": {"shortest_A": 3.4}}, "atoms_at_the_interface": {"lower CoSi2": {"Si": {"atoms": 4, "mean_bader_charge_e": 0.42}}, "h-BN": {"B": {"atoms": 9, "mean_bader_charge_e": 2.31}, "N": {"atoms": 9, "mean_bader_charge_e": -2.31}}}}, "h-BN | upper CoSi2": {"spacing_of_the_two_first_layers_A": 3.35, "their_ranges_of_heights_A": [0.09, 0.01], "pairs_of_the_two_materials": {"B-Si": {"shortest_A": 3.41}, "N-Si": {"shortest_A": 3.36}}, "atoms_at_the_interface": {"h-BN": {"B": {"atoms": 9, "mean_bader_charge_e": 2.31}, "N": {"atoms": 9, "mean_bader_charge_e": -2.31}}, "upper CoSi2": {"Si": {"atoms": 4, "mean_bader_charge_e": 0.42}}}}, "the leads' deeper relaxed planes": {"lower CoSi2": {"Si": {"atoms": 12, "mean_bader_charge_e": 0.61}, "Co": {"atoms": 4, "mean_bader_charge_e": -1.21}}, "upper CoSi2": {"Si": {"atoms": 12, "mean_bader_charge_e": 0.61}, "Co": {"atoms": 4, "mean_bader_charge_e": -1.21}}}, "net_bader_charge_e_per_nm2": {"lower CoSi2": 0.0, "h-BN": -0.1, "upper CoSi2": 0.0}}, "structure": {"about": "The relaxed slab. Its first 24 atoms and its next 24 are perfect crystal, which the lower and the upper lead continue.", "cell_A": [[7.5039, 0.0, 0.0], [-3.752, 6.4986, 0.0], [0.0, 0.0, 42.0]], "atoms_A": [["Si", 5.188, 1.355, 11.098], ["Si", 3.312, 4.604, 11.098], ["Si", 1.436, 1.355, 11.098], ["Si", -0.44, 4.604, 11.098], ["Co", 1.436, 5.688, 10.332], ["Co", 3.312, 2.438, 10.332], ["Co", -2.316, 5.688, 10.332], ["Co", -0.44, 2.438, 10.332], ["Si", 7.064, 0.272, 9.565], ["Si", 5.188, 3.521, 9.565], ["Si", 3.312, 0.272, 9.565], ["Si", 1.436, 3.521, 9.565], ["Si", 3.312, 2.438, 8.033], ["Si", 1.436, 5.688, 8.033], ["Si", -0.44, 2.438, 8.033], ["Si", -2.316, 5.688, 8.033], ["Co", 3.312, 0.272, 7.267], ["Co", 1.436, 3.521, 7.267], ["Co", 7.064, 0.272, 7.267], ["Co", 5.188, 3.521, 7.267], ["Si", 5.188, 1.355, 6.5], ["Si", 3.312, 4.604, 6.5], ["Si", 1.436, 1.355, 6.5], ["Si", -0.44, 4.604, 6.5], ["Si", 3.331, 2.426, 29.802], ["Si", 1.455, 5.675, 29.802], ["Si", -0.421, 2.426, 29.802], ["Si", -2.297, 5.675, 29.802], ["Co", 5.207, 3.509, 30.568], ["Co", 7.083, 0.26, 30.568], ["Co", 1.455, 3.509, 30.568], ["Co", 3.331, 0.26, 30.568], ["Si", 5.207, 1.343, 31.335], ["Si", 3.331, 4.592, 31.335], ["Si", 1.455, 1.343, 31.335], ["Si", -0.421, 4.592, 31.335], ["Si", 1.455, 3.509, 32.867], ["Si", 3.331, 0.26, 32.867], ["Si", 5.207, 3.509, 32.867], ["Si", 7.083, 0.26, 32.867], ["Co", 3.331, 4.592, 33.633], ["Co", 5.207, 1.343, 33.633], ["Co", -0.421, 4.592, 33.633], ["Co", 1.455, 1.343, 33.633], ["Si", 3.331, 2.426, 34.4], ["Si", 1.455, 5.675, 34.4], ["Si", -0.421, 2.426, 34.4], ["Si", -2.297, 5.675, 34.4], ["B", 3.363, 4.834, 20.456], ["B", 0.861, 4.835, 20.464], ["B", -1.638, 4.835, 20.462], ["B", 0.863, 0.504, 20.449], ["B", 5.863, 0.504, 20.446], ["B", 3.364, 0.503, 20.406], ["B", 2.113, 2.668, 20.444], ["B", -0.388, 2.669, 20.491], ["B", 4.614, 2.668, 20.44], ["N", -2.889, 5.557, 20.453], ["N", 2.112, 5.557, 20.453], ["N", -0.388, 5.557, 20.439], ["N", 2.113, 1.225, 20.413], ["N", -0.389, 1.225, 20.477], ["N", 4.614, 1.225, 20.407], ["N", 3.363, 3.39, 20.437], ["N", 0.863, 3.391, 20.494], ["N", -1.64, 3.391, 20.488], ["Si", 7.083, 0.247, 23.798], ["Si", 5.211, 3.494, 23.801], ["Si", 3.33, 0.242, 23.808], ["Si", 1.45, 3.494, 23.801], ["Co", 1.455, 1.323, 24.454], ["Co", -0.421, 4.573, 24.462], ["Co", 5.206, 1.323, 24.453], ["Co", 3.331, 4.572, 24.45], ["Si", -2.299, 5.654, 25.214], ["Si", -0.421, 2.404, 25.212], ["Si", 1.456, 5.654, 25.213], ["Si", 3.331, 2.406, 25.213], ["Si", 5.206, 1.329, 26.738], ["Si", 3.331, 4.578, 26.736], ["Si", 1.455, 1.329, 26.738], ["Si", -0.421, 4.579, 26.743], ["Co", -0.421, 2.411, 27.512], ["Co", -2.298, 5.661, 27.512], ["Co", 3.331, 2.412, 27.512], ["Co", 1.456, 5.661, 27.512], ["Si", 7.083, 0.244, 28.26], ["Si", 5.206, 3.492, 28.259], ["Si", 3.331, 0.244, 28.259], ["Si", 1.455, 3.493, 28.259], ["Si", 3.313, 2.424, 17.1], ["Si", 1.44, 5.673, 17.099], ["Si", -0.44, 2.421, 17.094], ["Si", -2.319, 5.672, 17.099], ["Co", 5.189, 3.501, 16.447], ["Co", 7.064, 0.252, 16.441], ["Co", 1.436, 3.501, 16.448], ["Co", 3.312, 0.252, 16.447], ["Si", 5.187, 1.334, 15.686], ["Si", 3.312, 4.583, 15.688], ["Si", 1.437, 1.334, 15.687], ["Si", -0.44, 4.584, 15.687], ["Si", 1.436, 3.507, 14.163], ["Si", 3.312, 0.258, 14.162], ["Si", 5.189, 3.507, 14.162], ["Si", 7.064, 0.258, 14.159], ["Co", 3.312, 4.589, 13.389], ["Co", 5.188, 1.341, 13.388], ["Co", -0.44, 4.59, 13.388], ["Co", 1.437, 1.341, 13.388], ["Si", 3.312, 2.422, 12.64], ["Si", 1.436, 5.671, 12.641], ["Si", -0.44, 2.422, 12.641], ["Si", -2.316, 5.671, 12.641]]}, "run_times": ["r²SCAN+rVV10 relaxation of a bulk crystal, in our DFT code (3 atoms): 11 s on 16 vCPUs (AMD EPYC).", "r²SCAN+rVV10 relaxation of a bulk crystal, in our DFT code (4 atoms): 12 s on 8 vCPUs (AMD EPYC).", "r²SCAN+rVV10 relaxation of the bulk crystals on their common plane lattice, in our DFT code (3 atoms): 60 s on 16 vCPUs (Intel Xeon).", "search for the stack's forms with the learned potentials PET-MAD-XS and PET-MAD, 2 runs (114 atoms): 1,054 to 1,907 s each on 16 vCPUs (AMD EPYC, Intel Xeon).", "r²SCAN+rVV10 relaxation of the stack, in our DFT code, which ended unfinished, 2 runs (114 atoms): 2,170 to 5,953 s each on 16 vCPUs (AMD EPYC, Intel Xeon).", "r²SCAN+rVV10 relaxation of the stack, in our DFT code, 3 runs (114 atoms): 346 to 7,893 s each on 16 vCPUs (Intel Xeon).", "r²SCAN+rVV10 single point, in our DFT code (114 atoms): 571 s on 32 vCPUs (AMD EPYC).", "r²SCAN+rVV10 relaxation of one of the parted halves, in our DFT code, 2 runs (48 to 66 atoms): 131 to 394 s each on 16 vCPUs (Intel Xeon).", "r²SCAN+rVV10 single point, in our DFT code, 2 runs (48 to 66 atoms): 315 to 592 s each on 16 vCPUs (AMD EPYC, Intel Xeon).", "rev-vdW-DF2 relaxation of a bulk crystal, in our DFT code (3 atoms): 7 s on 16 vCPUs (Intel Xeon).", "rev-vdW-DF2 single point, in our DFT code, 2 runs (48 to 66 atoms): 146 to 211 s each on 16 vCPUs (AMD EPYC).", "vdW-DF-cx relaxation of a bulk crystal, in our DFT code (3 atoms): 4 s on 16 vCPUs (AMD EPYC 9R45).", "vdW-DF-cx single point, in our DFT code, 2 runs (48 to 66 atoms): 281 to 594 s each on 16 vCPUs (Intel Xeon).", "rev-vdW-DF2 single point, in our DFT code (114 atoms): 577 s on 32 vCPUs (AMD EPYC 9755).", "vdW-DF-cx single point, in our DFT code (114 atoms): 303 s on 32 vCPUs (AMD EPYC).", "r²SCAN transmission in our DFT code (186 atoms): 59 s on one H100.", "PBEsol transmission in our DFT code, 2 runs (186 atoms): 50 to 333 s each on one H100.", "LAK transmission in our DFT code, 2 runs (186 atoms): 91 to 553 s each on one H100."]}